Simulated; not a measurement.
{"formula": "CrFe3", "space_group": "Cmmm", "property": "electric field gradients and quadrupole couplings", "method": {"name": "r²SCAN", "program": "dft", "known_error": "In our tests on 74 crystals, none a known magnet or with a U, 83 quadrupole couplings lay typically 10% from the measured ones, but small ones can be far off, and in four salts with nearly degenerate d orbitals Fe's Mössbauer splittings were mostly 1.6 to 3 times too large."}, "notes": ["The gradients are for atoms at rest. Vzz is the tensor's principal value of largest size. A coupling is the size of eQVzz/h, for the isotope's tabulated quadrupole moment Q (Stone, IAEA, INDC(NDS)-0833, 2021). A site's number counts its element's sites in the structure's order.", "The gradients are those of the magnetic state, whose order, uneven filling of the orbitals or slight distortion can give a site a gradient or an asymmetry that the structure's symmetry forbids. Where it makes a site's atoms differ, the largest is given. An NQR line leaves out the hyperfine field of that order, which would split it.", "The remaining notes are on the crystal's structure and ground state.", "r²SCAN puts the magnetic metals Cr, Fe and Co too low in energy beside many of their compounds, so one that has been made can seem unstable, most of all where that element is among its competing phases.", "r²SCAN can give a metal moments that are too large, or that the real one lacks, and can choose the wrong order."], "caution": "Some of these results are doubtful; see the notes after them.", "values": {"sites": {"Cr": {"Vzz_1e21_V_per_m2": -0.78, "asymmetry": 0.34, "Vzz_axis": "along a", "isotope": "53Cr", "quadrupole_coupling_size_MHz": 2.84, "highest_NQR_line_MHz": 1.45}, "Fe1": {"Vzz_1e21_V_per_m2": 1.0, "asymmetry": 0.08}, "Fe2": {"Vzz_1e21_V_per_m2": -1.22, "asymmetry": 0.96}}}, "structure": {"cell": {"a": 2.861, "b": 3.986, "c": 8.071}, "sites": [["Cr", "2a", 0, 0, 0], ["Fe", "2d", 0, 0, 0.5], ["Fe", "4l", 0, 0.5, 0.2496]], "relaxed_in": "r²SCAN", "starting_structure": "a calculated one from the Alexandria database"}, "ground_state": {"method": "r²SCAN", "program": "dft", "energy_above_hull_meV_per_atom": 120, "magnetic_order": "ferrimagnetic"}, "notes_on_the_results": {"notes": ["By Löwdin's projections, Cr's d orbitals hold 5.25 electrons, and dxy + dx²−y² − (dxz + dyz)/2 − dz² is −0.04, with z along the axis of Vzz. These counts move charge from anions to cations, so they compare only between sites with like neighbours, and to about 0.03 electron. A positive imbalance makes Vzz more positive, but uneven p orbitals, which aren't counted, often outweigh it.", "At Fe1 and Fe2, a coarser mesh of k-points may change the gradient by up to a quarter, or by 0.04 × 10²¹ V/m² where it is small.", "Where the asymmetry is near 1, Vzz's sign and axis say little."]}, "run_times": {"this_property": ["r²SCAN single point with electric field gradients, 2 runs (4 atoms, spin-polarised): 89 s (8,410 k-points) and 2.6 min (21,294 k-points) on 16 vCPUs (AMD EPYC).", "r²SCAN single point (4 atoms, 4,608 k-points, spin-polarised): 46 s on 16 vCPUs (AMD EPYC).", "Together these used 78 vCPU-minutes."]}}